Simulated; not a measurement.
{"formula": "BiSCl", "space_group": "Pnma", "property": "the band gap in LAK, TASK, mTASK or HLE17, semilocal stand-ins for a hybrid", "method": {"name": "a meta-GGA made for gaps, starting from the crystal as relaxed in r²SCAN+rVV10", "program": "VASP 6.6.1", "settings": {"functional": "HLE17"}, "run_in": "HLE17", "in_general": "Each meta-GGA is self-consistent on the ground state's structure and magnetic order, without spin–orbit coupling. In our tests against measured gaps, mean errors for s–p semiconductors and wide-gap insulators were: TASK +0.1 and −0.5 eV, mTASK +0.4 and +0.5, LAK −0.2 and −2.4, HLE17 −0.3 and −1.7, and r²SCAN −0.6 and −2.5. All were low for oxides with empty d shells, and TASK averaged −0.7 in oxides and fluorides. VASP gives the levels, and our own scripts find the band edges. Any check in GPAW calls Libxc through a wrapper of our own for LAK and HLE17, and makes some of its PAW files afresh.", "caveats": ["HLE17's authors scaled its exchange and correlation empirically, partly to match semiconductors' measured band gaps, and this crystal may have been among those used."]}, "structure": {"cell": {"a": 7.815, "b": 3.99, "c": 9.898}, "sites": [["Bi", "4c", 0.1394, 0.25, 0.1342], ["S", "4c", 0.3225, 0.25, 0.451], ["Cl", "4c", 0.0175, 0.25, 0.6909]], "relaxed_in": "r²SCAN+rVV10", "starting_structure": "a measured one from the Crystallography Open Database"}, "values": {"band_gap_in_HLE17_in_eV": 2.42, "excess_of_the_least_direct_gap_over_the_band_gap_in_HLE17_in_eV": 0.06}, "notes_on_the_results": {"notes": ["Band gap in HLE17, by VASP, on the structure that r²SCAN+rVV10 gave: 2.42 eV, indirect, from a point near k = (0, 0.14, 0) to Γ. At their nearest, the two edges' k-points lie 0.22 Å⁻¹ apart. The least direct gap is 2.47 eV, at Γ. Here k is in the reciprocal axes of the conventional cell.", "Band gap in r²SCAN+rVV10 itself, by our DFT code in the ground state: 2.13 eV, indirect, from a point near k = (0, 0.19, 0) to Γ."]}, "run_times": {"this_calculation": ["VASP, HLE17 ground state and band-edge search (12 atoms, 36 k-points): 9.7 min on 16 vCPUs (Intel Xeon)."]}}